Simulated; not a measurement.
{"formula": "LiCa2Mn2Si5O14(OH)", "space_group": "P-1", "property": "electric field gradients and quadrupole couplings", "method": {"name": "r²SCAN+U (U = 1.7 eV on Mn)", "program": "dft", "known_error": "In our tests on 74 crystals, none a known magnet or with a U, 83 quadrupole couplings lay typically 10% from the measured ones, but small ones can be far off, and in four salts with nearly degenerate d orbitals Fe's Mössbauer splittings were mostly 1.6 to 3 times too large."}, "notes": ["The gradients are for atoms at rest. Vzz is the tensor's principal value of largest size. A coupling is the size of eQVzz/h, for the isotope's tabulated quadrupole moment Q (Stone, IAEA, INDC(NDS)-0833, 2021). A site's number counts its element's sites in the structure's order.", "The gradients are those of the magnetic state, whose order, uneven filling of the orbitals or slight distortion can give a site a gradient or an asymmetry that the structure's symmetry forbids. Where it makes a site's atoms differ, the largest is given. An NQR line leaves out the hyperfine field of that order, which would split it.", "Our tests had no ²H. Where water or a CH₃, NH₃ or NH₄ group turns, a measured coupling is an average, and can be far smaller.", "The remaining notes are on the crystal's structure and ground state.", "In our tests on oxides of divalent Mn or Ni, the gap in r²SCAN with a U was mostly too narrow, by up to 1.8 eV.", "r²SCAN+U can choose the wrong magnetic order, or give one to a crystal that really has none."], "caution": "Some of these results are doubtful; see the notes after them.", "structure": {"cell": {"a": 6.843, "b": 7.691, "c": 11.761, "alpha": 106.14, "beta": 92, "gamma": 94.71}, "sites": [["Li", "2i", 0.1798, 0.3606, 0.3926], ["Ca", "2i", 0.2178, 0.7646, 0.9767], ["Ca", "2i", 0.3605, 0.1892, 0.5597], ["Mn", "2i", 0.3179, 0.957, 0.2638], ["Mn", "2i", 0.4411, 0.4073, 0.8524], ["H", "2i", 0.0139, 0.0803, 0.379], ["Si", "2i", 0.0754, 0.5347, 0.1791], ["Si", "2i", 0.149, 0.7188, 0.4479], ["Si", "2i", 0.2064, 0.0009, 0.7812], ["Si", "2i", 0.2829, 0.1923, 0.0494], ["Si", "2i", 0.3924, 0.6566, 0.6531], ["O", "2i", 0.0019, -0.0016, 0.2909], ["O", "2i", 0.0479, 0.215, 0.4906], ["O", "2i", 0.0905, 0.557, 0.3234], ["O", "2i", 0.1166, 0.3175, 0.12], ["O", "2i", 0.1406, 0.4573, 0.8734], ["O", "2i", 0.1638, 0.0685, 0.9217], ["O", "2i", 0.245, 0.6734, 0.1516], ["O", "2i", 0.2528, 0.5992, 0.5272], ["O", "2i", 0.2644, 0.7902, 0.7556], ["O", "2i", 0.3064, 0.8782, 0.4341], ["O", "2i", 0.3357, 0.0392, 0.1097], ["O", "2i", 0.3782, 0.1234, 0.7429], ["O", "2i", 0.411, 0.2305, 0.371], ["O", "2i", 0.4321, 0.477, 0.6886], ["O", "2i", 0.4639, 0.3227, 0.0259]], "relaxed_in": "r²SCAN+U (U = 1.7 eV on Mn)", "starting_structure": "a measured one from the Crystallography Open Database"}, "values": {"sites": {"Li": {"Vzz_1e21_V_per_m2": 0.174, "asymmetry": 0.25, "isotope": "7Li", "quadrupole_coupling_size_MHz": 0.168, "highest_NQR_line_MHz": 0.085}, "Ca1": {"Vzz_1e21_V_per_m2": -3.94, "asymmetry": 0.96, "isotope": "43Ca", "quadrupole_coupling_size_MHz": 3.88, "highest_NQR_line_MHz": 0.749}, "Ca2": {"Vzz_1e21_V_per_m2": -2.76, "asymmetry": 0.85, "isotope": "43Ca", "quadrupole_coupling_size_MHz": 2.72, "highest_NQR_line_MHz": 0.538}, "Mn1": {"Vzz_1e21_V_per_m2": 2.45, "asymmetry": 0.57, "Vzz_axis": "towards a neighbouring O", "isotope": "55Mn", "quadrupole_coupling_size_MHz": 19.6, "highest_NQR_line_MHz": 5.56}, "Mn2": {"Vzz_1e21_V_per_m2": 1.48, "asymmetry": 0.87, "Vzz_axis": "at 66° to its shortest bond (to O)", "isotope": "55Mn", "quadrupole_coupling_size_MHz": 11.8, "highest_NQR_line_MHz": 3.2}, "H": {"Vzz_1e21_V_per_m2": 1.49, "asymmetry": 0.2, "isotope": "2H", "quadrupole_coupling_size_MHz": 0.103, "highest_NQR_line_MHz": 0.082}, "Si1": {"Vzz_1e21_V_per_m2": -3.95, "asymmetry": 0.63}, "Si2": {"Vzz_1e21_V_per_m2": -3.25, "asymmetry": 0.74}, "Si3": {"Vzz_1e21_V_per_m2": -1.99, "asymmetry": 0.54}, "Si4": {"Vzz_1e21_V_per_m2": -4.09, "asymmetry": 0.66}, "Si5": {"Vzz_1e21_V_per_m2": -3.7, "asymmetry": 0.77}, "O1": {"Vzz_1e21_V_per_m2": -7.85, "asymmetry": 0.91, "isotope": "17O", "quadrupole_coupling_size_MHz": 4.86, "highest_NQR_line_MHz": 1.3}, "O2": {"Vzz_1e21_V_per_m2": 4.44, "asymmetry": 0.64, "isotope": "17O", "quadrupole_coupling_size_MHz": 2.75, "highest_NQR_line_MHz": 0.773}, "O3": {"Vzz_1e21_V_per_m2": 8.08, "asymmetry": 0.57, "isotope": "17O", "quadrupole_coupling_size_MHz": 5.0, "highest_NQR_line_MHz": 1.42}, "O4": {"Vzz_1e21_V_per_m2": 8.16, "asymmetry": 0.32, "isotope": "17O", "quadrupole_coupling_size_MHz": 5.05, "highest_NQR_line_MHz": 1.49}, "O5": {"Vzz_1e21_V_per_m2": 5.67, "asymmetry": 0.11, "isotope": "17O", "quadrupole_coupling_size_MHz": 3.51, "highest_NQR_line_MHz": 1.05}, "O6": {"Vzz_1e21_V_per_m2": 7.84, "asymmetry": 0.28, "isotope": "17O", "quadrupole_coupling_size_MHz": 4.85, "highest_NQR_line_MHz": 1.43}, "O7": {"Vzz_1e21_V_per_m2": 4.41, "asymmetry": 0.58, "isotope": "17O", "quadrupole_coupling_size_MHz": 2.73, "highest_NQR_line_MHz": 0.773}, "O8": {"Vzz_1e21_V_per_m2": 7.76, "asymmetry": 0.59, "isotope": "17O", "quadrupole_coupling_size_MHz": 4.8, "highest_NQR_line_MHz": 1.36}, "O9": {"Vzz_1e21_V_per_m2": 8.15, "asymmetry": 0.56, "isotope": "17O", "quadrupole_coupling_size_MHz": 5.05, "highest_NQR_line_MHz": 1.44}, "O10": {"Vzz_1e21_V_per_m2": 4.63, "asymmetry": 0.61, "isotope": "17O", "quadrupole_coupling_size_MHz": 2.87, "highest_NQR_line_MHz": 0.809}, "O11": {"Vzz_1e21_V_per_m2": 5.3, "asymmetry": 0.23, "isotope": "17O", "quadrupole_coupling_size_MHz": 3.28, "highest_NQR_line_MHz": 0.974}, "O12": {"Vzz_1e21_V_per_m2": 4.22, "asymmetry": 0.48, "isotope": "17O", "quadrupole_coupling_size_MHz": 2.61, "highest_NQR_line_MHz": 0.753}, "O13": {"Vzz_1e21_V_per_m2": 4.71, "asymmetry": 0.43, "isotope": "17O", "quadrupole_coupling_size_MHz": 2.92, "highest_NQR_line_MHz": 0.846}, "O14": {"Vzz_1e21_V_per_m2": 5.08, "asymmetry": 0.54, "isotope": "17O", "quadrupole_coupling_size_MHz": 3.14, "highest_NQR_line_MHz": 0.897}, "O15": {"Vzz_1e21_V_per_m2": 4.41, "asymmetry": 0.65, "isotope": "17O", "quadrupole_coupling_size_MHz": 2.73, "highest_NQR_line_MHz": 0.766}}}, "ground_state": {"method": "r²SCAN+U", "program": "dft", "energy_above_hull_meV_per_atom": 0, "magnetic_order": "antiferromagnetic", "kind_of_order_is_decided_in_this_method": false}, "notes_on_the_results": {"notes": ["By Löwdin's projections, Mn1's d orbitals hold 5.21 electrons, and dxy + dx²−y² − (dxz + dyz)/2 − dz² is +0.01, with z along the axis of Vzz; Mn2's d orbitals hold 5.21 electrons, and dxy + dx²−y² − (dxz + dyz)/2 − dz² is +0.01, with z along the axis of Vzz. These counts move charge from anions to cations, so they compare only between sites with like neighbours, and to about 0.03 electron. A positive imbalance makes Vzz more positive, but uneven p orbitals, which aren't counted, often outweigh it.", "Where the asymmetry is near 1, Vzz's sign and axis say little.", "The remaining notes are on the crystal's structure and ground state.", "The magnetic order is undecided, since the lowest states are too close to rank with confidence."]}, "run_times": {"this_property": ["r²SCAN+U single point with electric field gradients (104 atoms, 45 k-points, spin-polarised): 6.3 min on 16 vCPUs (AMD EPYC).", "r²SCAN+U single point (104 atoms, 45 k-points, spin-polarised): 2.9 min on 32 vCPUs (AMD EPYC).", "Together these used 3.2 vCPU-hours."]}}